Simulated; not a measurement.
{"formula": "C12H8CdN2O5", "space_group": "P-1", "property": "refractive index and optical absorption", "method": {"name": "r²SCAN+rVV10 by independent particles, moved to HSE06's gap, without excitons, local fields, phonons or spin–orbit coupling", "program": "dft", "known_error": "In our tests on 54 crystals with direct gaps over 1.2 eV, it missed the refractive index measured below the gap by 3% on average, while Abbe numbers were about a quarter too high, and absorption near the edge was often only half the measured."}, "notes": ["Local fields, which are strong in a molecule or a molecular ion, would lower the index most along its bonds, and can halve the birefringence, though they hardly changed a carbonate's.", "The onsets share the error of HSE06's gap. In our tests on 150 semiconductors to which it gave 1 to 4 eV, HSE06 missed the measured gap by 0.3 eV on average, and was up to about 1 eV too narrow in ionic ones.", "The remaining notes are on the crystal's structure and ground state.", "The gap in r²SCAN+rVV10 is typically 20 to 30% too narrow, by our tests."], "values": {"refractive_index_at_long_wavelengths": 1.86, "electronic_permittivity": 3.45, "refractive_index_at_589_nm": 1.93, "refractive_index_at_589_nm_by_polarisation": {"nearly perpendicular to the bc plane": 1.64, "at 32° from c": 1.96, "at 47° from b": 2.14}, "birefringence_at_long_wavelengths": 0.41, "birefringence_at_589_nm": 0.502, "abbe_number": 15, "onset_of_direct_absorption_at_1_per_μm_eV": 3.64, "onset_above_band_gap_eV": 0.13, "onset_of_direct_absorption_at_10_per_μm_eV": 3.67, "direct_absorption_at_589_nm_per_μm": 0, "efficiency_of_an_ideal_solar_cell_0.5_μm_thick_by_direct_absorption_percent": 0.7}, "structure": {"cell": {"a": 6.651, "b": 9.28, "c": 9.384, "alpha": 105.09, "beta": 92.57, "gamma": 101.57}, "sites": [["N", "2i", 0.2307, 0.2056, 0.345], ["N", "2i", 0.243, 0.9587, 0.1183], ["H", "2i", 0.1223, 0.3969, 0.7941], ["H", "2i", 0.2072, 0.2954, 0.566], ["H", "2i", 0.2253, 0.5614, 0.5443], ["H", "2i", 0.2391, 0.7284, 0.0412], ["H", "2i", 0.2412, 0.2062, 0.9119], ["H", "2i", 0.2578, 0.7301, 0.7794], ["H", "2i", 0.297, 0.3945, 0.0826], ["H", "2i", 0.3548, 0.3978, 0.808], ["Cd", "2i", 0.2415, 0.9687, 0.3723], ["C", "2i", 0.2238, 0.3224, 0.4612], ["C", "2i", 0.2351, 0.4691, 0.4485], ["C", "2i", 0.242, 0.833, 0.0096], ["C", "2i", 0.2446, 0.1004, 0.9396], ["C", "2i", 0.2464, 0.0917, 0.0854], ["C", "2i", 0.2517, 0.2283, 0.2104], ["C", "2i", 0.2514, 0.8342, 0.8626], ["C", "2i", 0.252, 0.9709, 0.8274], ["C", "2i", 0.2604, 0.981, 0.6714], ["C", "2i", 0.2638, 0.4951, 0.3107], ["C", "2i", 0.2748, 0.3739, 0.19], ["C", "2i", 0.2871, 0.6539, 0.2947], ["O", "2i", 0.1425, 0.0518, 0.6233], ["O", "2i", 0.1307, 0.7129, 0.3188], ["O", "2i", 0.2521, 0.4524, 0.8529], ["O", "2i", 0.384, 0.9162, 0.5933], ["O", "2i", 0.4545, 0.7182, 0.2624]], "relaxed_in": "r²SCAN+rVV10", "starting_structure": "a measured one from the Crystallography Open Database"}, "ground_state": {"method": "r²SCAN+rVV10", "program": "dft", "energy_above_hull_meV_per_atom": 183, "magnetic_order": "none"}, "notes_on_the_results": {"notes": ["Every transition is moved up by 0.73 eV, which makes the least direct gap 3.64 eV, as in HSE06. The band gap in HSE06 is 3.51 eV, and without phonons nothing is absorbed between the two.", "The transition across r²SCAN+rVV10's least direct gap, at Γ, is weak: its Kane energy 2|p|²/m is 0.63 eV, as a mean over polarisations. The first transition at that point whose mean Kane energy is 1 eV or more lies 0.09 eV higher. But absorption is strong just above that gap, so the transition across the least direct gap doesn't describe the edge.", "Some polarisation reaches 1 per μm at 3.64 eV, and at 3.99 eV all of them do, a spread of 0.35 eV. The first polarisation lies at 45° from b and the last at 7° from a, 84° apart.", "Up to 11 eV, the mean ε₂, smoothed, has peaks of 2.6 at 4.4 eV, 2.3 at 5.2 eV, 3.6 at 6.4 eV and 2.5 at 7.9 eV."]}, "run_times": {"this_property": ["HSE06 single point with band energies (56 atoms, 24 k-points, bands at 4 k-points): 46 s on 32 vCPUs (AMD EPYC).", "r²SCAN+rVV10 single point with independent-particle optics, 2 runs (56 atoms, 36 k-points): 40 s (1 k-point for the optics, 78 empty bands) and 8.1 min (134 empty bands) on 16 vCPUs (AMD EPYC).", "Together these used 2.7 vCPU-hours."]}}